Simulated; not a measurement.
{"formula": "Na3MnZr2Se6", "space_group": "C2/m", "property": "band gap", "method": {"name": "HSE06, without phonons or spin–orbit coupling", "program": "dft", "known_error": "In our tests HSE06 left no gap in two magnets that are measured to have one of about 1 eV or more."}, "notes": ["The calculation keeps the crystal's symmetry, so it could miss a gap that needs orbitals or charges to order, or atoms to pair.", "The remaining notes are on the crystal's structure and ground state.", "Without a U, r²SCAN can turn an insulating sulfide or selenide with moments into a metal, as r²SCAN did GaV₄S₈ in our tests, though most such metals had no gap in HSE06 either.", "r²SCAN can give a metal moments that are too large, or that the real one lacks, and can choose the wrong order."], "caution": "The crystal's structure or ground state is in some doubt; see the notes after the results.", "values": {"band_gap_eV": 0.0}, "structure": {"cell": {"a": 6.749, "b": 11.681, "c": 7.301, "beta": 107.94}, "sites": [["Na", "2a", 0, 0, 0], ["Na", "4g", 0, 0.3337, 0], ["Mn", "2d", 0, 0.5, 0.5], ["Zr", "4h", 0, 0.1666, 0.5], ["Se", "4i", 0.2401, 0, 0.7229], ["Se", "8j", 0.2413, 0.333, 0.7224]], "relaxed_in": "r²SCAN", "starting_structure": "a calculated one from the Alexandria database"}, "ground_state": {"method": "r²SCAN", "program": "dft", "energy_above_hull_meV_per_atom": 15, "band_gap_eV": 0.0, "magnetic_order": "antiferromagnetic", "kind_of_order_is_decided_in_this_method": false}, "notes_on_the_results": {"notes": ["The remaining notes are on the crystal's structure and ground state.", "The magnetic order is undecided, since the lowest states are too close to rank with confidence.", "The ground state's Fermi level lies about 0.4 eV above a gap of about 0.9 eV, with 2 electrons between them for every 24 atoms."]}, "run_times": {"this_property": ["HSE06 single point with band energies, 2 runs (24 atoms, 30 k-points, bands at 9 k-points, spin-polarised): 60 s to 1.9 min each on 32 vCPUs.", "PBEsol+U single point, 2 runs (24 atoms, 9 k-points, spin-polarised): 10 to 23 s each on 4 vCPUs (Intel Xeon).", "PBEsol+U search for the lowest filling of the orbitals (24 atoms, 9 k-points, spin-polarised, light settings): 12 s on 4 vCPUs (Intel Xeon).", "Together these used 97 vCPU-minutes."]}}